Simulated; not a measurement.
{"material": "ZrO2 with Ti on 12.5% of the cation sites, stress-free", "series": ["Fluorite oxides with 4 Ti on cation sites, in a cell of 32 formula units, stress-free: the host changes", "ZrO2 with 4 X on cation sites, in a cell of 32 formula units, stress-free: the element X changes", "ZrO2 with n Ti on cation sites, in a cell of 32 formula units, stress-free: the number n changes"], "method": "Plane-wave PAW DFT in our DFT code, with static nuclei, in a neutral periodic cell of 32 formula units, Zr28Ti4O64. Structures were searched with the learned potential PET-MAD, which also proposed the steps, and relaxed on r²SCAN+rVV10's forces at the k-point (¼, ¼, ¼). Values in r²SCAN, PBEsol and LDA are each relaxed again in that functional, on its own lattice, and HSE06's are single points on the r²SCAN+rVV10 structures. Energies, gaps and charges are taken on four k-points that include Γ, after a search for lower electronic states, which also tries spin in the main method, and in the others if the gap is narrow. A gap is between the last filled and the first empty level there, a defect's included. The smooth cutoff is centred at 570 eV, or 510 eV in HSE06. The cell's edges are free and its angles held, but for the monoclinic phase's own. The polar phase's long axis is a, its polar and spacer layers alternate along b, and its polar axis is c. Space groups are those of the pure oxides. Each phase was tested for a plateau by relaxing its atoms further, towards 0.001 eV/Å, and then its cell if they moved, and any fall of over 0.5 meV per formula unit was kept. The cations are in one fixed quasi-random arrangement. Coordinations are Hoppe's effective ones, with their weighted bond lengths. The search for the tetragonal phase leans against forms in which Hf and Zr lose their eighth bond, and of two searches for a sevenfold phase, one that keeps it whole is preferred to one that half collapses. Two cells' levels are lined up by the mean electrostatic potential at their O atoms. There is no vibrational, surface or interface energy.", "known_errors": ["The checks against measurements give mean differences, for r²SCAN+rVV10 unless another method is named. Our marks were set beforehand. A value's is in brackets, and changes between compositions or stresses have to be within 50% of their size, with 80% going the right way.", "The polar phase's lattice constants, against measured ones of HfO2 with Ce, Y or Zr and of ZrO2: 0.6% off on 16 values (mark 1%). This met our marks.", "The HSE06 gap, against a film of Hf0.5Zr0.5O2: 6% too high on 1 value (mark 10%). This met our marks.", "The tetragonal phase's energy over the monoclinic's at 0 K, against the heats of that change in hot HfO2 and ZrO2: 28% too high on 2 values (mark 30%); the change is 98% off. This missed our marks.", "Whether the dopants with which one lab found a high remanent polarisation (Y, La, Sr, Ba, Nd, Sm and Er) favour polar over monoclinic HfO2, at 6.25%, more than those with a low one (Al, Ga, In, Mg, Co and Ni): 42 of 42 pairs go the right way. This met our marks. The order within either group wasn't tested.", "Which way HfO2's phases move with more Y, Sr, Ba, Mg or Ce, against experiment: 5 of 6 go the right way. This met our marks. The wrong one is Mg's.", "Other dopants weren't checked, nor the effects of vacancies or strain.", "VASP's r²SCAN+rVV10 differs by 6% on 23 energies (of 36 meV per formula unit on average).", "In undoped crystals, on 33 energies (of 47 meV per formula unit on average), the differences from the RPA are 6% for r²SCAN+rVV10, 33% for r²SCAN, 13% for PBEsol, 35% for LDA and 50% for HSE06.", "A doped cell's stress-free phases are searched twice, the second time harder. So a lower form may remain.", "Another quasi-random arrangement of the dopants changed 84 energies between phases by 24% on average, and 28 meV per formula unit at most."], "energy_over_the_polar_phase_meV_per_formula_unit": {"monoclinic (P2₁/c)": {"r²SCAN+rVV10": -38.7, "r²SCAN": -51.9, "PBEsol": -58.0, "LDA": -46.2, "HSE06": -63.6, "methods_agree_on_the_sign": "yes"}, "antipolar orthorhombic (Pbca)": {"r²SCAN+rVV10": -7.2, "r²SCAN": 0.4, "PBEsol": -5.8, "LDA": -9.7, "HSE06": 4.4, "methods_agree_on_the_sign": "no"}, "tetragonal (P4₂/nmc)": {"r²SCAN+rVV10": 7.0, "r²SCAN": 5.9, "PBEsol": 10.1, "LDA": 7.9, "HSE06": 3.4, "methods_agree_on_the_sign": "yes"}}, "lowest_of_these": {"r²SCAN+rVV10": "monoclinic", "r²SCAN": "monoclinic", "PBEsol": "monoclinic", "LDA": "monoclinic", "HSE06": "monoclinic"}, "r²SCAN+rVV10_over_the_polar_phase_in_two_other_quasi_random_arrangements_searched_once_meV_per_formula_unit": [{"monoclinic": -41.0, "antipolar": -7.8, "tetragonal": 8.2}, {"monoclinic": -38.1, "antipolar": -7.5, "tetragonal": 6.7}], "changes": {"from": "ZrO2, stress-free", "the monoclinic (P2₁/c) phase's energy over the polar phase's, in meV per formula unit": {"r²SCAN+rVV10": -4.5, "r²SCAN": -1.5, "PBEsol": -5.3, "LDA": -6.7, "HSE06": -0.9, "methods_agree_on_the_sign": "too close to tell"}, "the antipolar orthorhombic (Pbca) phase's energy over the polar phase's, in meV per formula unit": {"r²SCAN+rVV10": 6.6, "r²SCAN": 10.4, "PBEsol": 5.4, "LDA": 3.5, "HSE06": 11.8, "methods_agree_on_the_sign": "yes"}, "the tetragonal (P4₂/nmc) phase's energy over the polar phase's, in meV per formula unit": {"r²SCAN+rVV10": -19.8, "r²SCAN": -24.5, "PBEsol": -15.9, "LDA": -2.2, "HSE06": -28.3, "methods_agree_on_the_sign": "yes"}, "the polar phase's gap, in eV": {"r²SCAN+rVV10": -1.06, "r²SCAN": -1.03, "PBEsol": -0.93, "LDA": -0.94, "HSE06": -0.92, "methods_agree_on_the_sign": "yes"}, "the polar phase's last filled and first empty levels, in eV": {"HSE06": [0.05, -0.87]}}, "phases": {"polar orthorhombic (Pca2₁)": {"search": "PET-MAD relaxed 51 starts, of which 51 kept this phase, and r²SCAN+rVV10 refined 2.", "r²SCAN+rVV10": {"a_b_c_A": [5.26, 5.017, 5.055], "volume_per_cation_site_A3": 33.35, "by_element": {"Ti": {"coordination": 5.8, "bond_A": 2.004, "bader_charge_e": 2.36}, "Zr": {"coordination": 6.7, "bond_A": 2.139, "bader_charge_e": 2.69}, "O": {"coordination": 3.3, "bond_A": 2.118, "bader_charge_e": -1.32}}, "mean_anion_shifts_from_fluorite_A": {"tetragonal_along_a": 0.373, "polar_along_c": 0.268, "antipolar_along_c": 0.273}, "rms_shift_from_the_pure_phase_A": 0.09}, "r²SCAN": {"a_b_c_A": [5.295, 5.03, 5.073]}, "PBEsol": {"a_b_c_A": [5.241, 5.007, 5.042]}, "LDA": {"a_b_c_A": [5.186, 4.971, 4.999]}, "gap_eV": {"r²SCAN+rVV10": 3.34, "r²SCAN": 3.37, "PBEsol": 2.94, "LDA": 2.96, "HSE06": 4.6}}, "monoclinic (P2₁/c)": {"search": "PET-MAD relaxed 51 starts, of which 51 kept this phase, and r²SCAN+rVV10 refined 2.", "r²SCAN+rVV10": {"a_b_c_A": [5.268, 5.087, 5.191], "angles_deg": [90.0, 90.0, 99.2], "volume_per_cation_site_A3": 34.33, "by_element": {"Ti": {"coordination": 5.9, "bond_A": 2.016, "bader_charge_e": 2.35}, "Zr": {"coordination": 6.7, "bond_A": 2.137, "bader_charge_e": 2.68}, "O": {"coordination": 3.4, "bond_A": 2.121, "bader_charge_e": -1.32}}}, "r²SCAN": {"a_b_c_A": [5.309, 5.112, 5.184], "angles_deg": [90.0, 90.0, 99.4]}, "PBEsol": {"a_b_c_A": [5.27, 5.086, 5.174], "angles_deg": [90.0, 90.0, 99.6]}, "LDA": {"a_b_c_A": [5.21, 5.041, 5.144], "angles_deg": [90.0, 90.0, 99.5]}, "gap_eV": {"r²SCAN+rVV10": 3.37, "r²SCAN": 3.35, "PBEsol": 2.97, "LDA": 2.99, "HSE06": 4.61}, "last_filled_and_first_empty_levels'_shifts_from_the_polar_phase_eV": {"HSE06": [0.02, 0.03]}}, "antipolar orthorhombic (Pbca)": {"search": "PET-MAD relaxed 51 starts, of which 51 kept this phase, and r²SCAN+rVV10 refined 2.", "r²SCAN+rVV10": {"a_b_c_A": [5.223, 4.989, 5.051], "volume_per_cation_site_A3": 32.9, "by_element": {"Ti": {"coordination": 6.4, "bond_A": 2.042, "bader_charge_e": 2.36}, "Zr": {"coordination": 6.8, "bond_A": 2.144, "bader_charge_e": 2.69}, "O": {"coordination": 3.4, "bond_A": 2.126, "bader_charge_e": -1.32}}}, "r²SCAN": {"a_b_c_A": [5.232, 5.002, 5.065]}, "PBEsol": {"a_b_c_A": [5.212, 4.979, 5.039]}, "LDA": {"a_b_c_A": [5.174, 4.943, 4.997]}, "gap_eV": {"r²SCAN+rVV10": 3.34, "r²SCAN": 3.31, "PBEsol": 2.94, "LDA": 2.97, "HSE06": 4.58}, "last_filled_and_first_empty_levels'_shifts_from_the_polar_phase_eV": {"HSE06": [-0.09, -0.11]}}, "tetragonal (P4₂/nmc)": {"search": "PET-MAD relaxed 75 starts, of which 75 kept this phase, and r²SCAN+rVV10 refined 8.", "r²SCAN+rVV10": {"a_b_c_A": [5.235, 5.049, 5.067], "volume_per_cation_site_A3": 33.48, "by_element": {"Ti": {"coordination": 4.7, "bond_A": 1.914, "bader_charge_e": 2.34}, "Zr": {"coordination": 6.4, "bond_A": 2.138, "bader_charge_e": 2.7}, "O": {"coordination": 3.0, "bond_A": 2.102, "bader_charge_e": -1.33}}, "rms_shift_from_the_pure_phase_A": 0.22, "share_of_Hf_and_Zr_with_eight_bonds_of_those_that_vacancies_allow": 0.82}, "r²SCAN": {"a_b_c_A": [5.264, 5.06, 5.077]}, "PBEsol": {"a_b_c_A": [5.213, 5.039, 5.057]}, "LDA": {"a_b_c_A": [5.141, 5.002, 5.018]}, "gap_eV": {"r²SCAN+rVV10": 3.54, "r²SCAN": 3.59, "PBEsol": 3.13, "LDA": 3.06, "HSE06": 4.83}, "last_filled_and_first_empty_levels'_shifts_from_the_polar_phase_eV": {"HSE06": [-0.11, 0.12]}}, "non-polar orthorhombic (Pbcn)": {"search": "PET-MAD relaxed 51 starts, of which 51 kept this phase, and r²SCAN+rVV10 refined 2.", "not_found": "In r²SCAN+rVV10 it relaxed to a structure nearer to the tetragonal phase. It ended 0.22 Å rms from the pure tetragonal phase, with 0 atoms over 0.7 Å from its sites, and 16% of the way to the Pbcn phase. That end lies at +7.0 meV per formula unit from the polar phase."}}, "r²SCAN+rVV10_structure_of_the_polar_phase": {"cell_A": [[10.52, 0.0, 0.0], [0.0, 10.034, 0.0], [0.0, 0.0, 10.111]], "fractional_positions": {"Ti": "0.0218 0.0032 0.0033; 0.2281 0.5065 0.2534; 0.5252 0.5015 0.5086; 0.4817 0.7420 0.7425", "Zr": "0.0162 0.0089 0.4988; 0.9852 0.2393 0.2458; 0.9846 0.2396 0.7522; 0.0176 0.5103 0.0032; 0.0126 0.5069 0.4984; 0.9862 0.7436 0.2510; 0.9865 0.7429 0.7493; 0.2367 0.0109 0.2490; 0.2356 0.0038 0.7534; 0.2628 0.2454 0.0018; 0.2636 0.2464 0.5021; 0.2361 0.5095 0.7466; 0.2691 0.7400 0.9960; 0.2654 0.7368 0.4946; 0.5106 0.0064 0.0027; 0.5127 0.0068 0.4991; 0.4868 0.2505 0.2533; 0.4838 0.2412 0.7510; 0.5156 0.5144 0.9925; 0.4817 0.7370 0.2485; 0.7342 0.0090 0.2472; 0.7343 0.0073 0.7536; 0.7650 0.2416 0.9982; 0.7655 0.2402 0.5009; 0.7329 0.5081 0.2510; 0.7359 0.5125 0.7492; 0.7650 0.7462 0.0015; 0.7610 0.7413 0.5012", "O": "0.1365 0.1452 0.1271; 0.1152 0.1457 0.3768; 0.1371 0.1432 0.6286; 0.1081 0.1370 0.8821; 0.0687 0.4114 0.1821; 0.1844 0.4123 0.4227; 0.0683 0.4070 0.6751; 0.1825 0.4102 0.9249; 0.1433 0.6397 0.1306; 0.1092 0.6413 0.3760; 0.1356 0.6434 0.6251; 0.1162 0.6472 0.8772; 0.0663 0.9122 0.1712; 0.1815 0.9065 0.4224; 0.0700 0.9079 0.6769; 0.1804 0.9119 0.9342; 0.3862 0.1184 0.1288; 0.3649 0.1143 0.3785; 0.3852 0.1027 0.6288; 0.3606 0.1097 0.8786; 0.3131 0.3576 0.1871; 0.4377 0.3556 0.4391; 0.3165 0.3397 0.6814; 0.4319 0.3438 0.9294; 0.3889 0.6122 0.1146; 0.3482 0.6090 0.3571; 0.3958 0.6058 0.6126; 0.3686 0.6086 0.8639; 0.3218 0.8500 0.1676; 0.4283 0.8426 0.4236; 0.3199 0.8324 0.6811; 0.4337 0.8425 0.9142; 0.6354 0.1463 0.1269; 0.6136 0.1461 0.3771; 0.6336 0.1376 0.6273; 0.6101 0.1430 0.8774; 0.5673 0.4119 0.1751; 0.6813 0.4103 0.4329; 0.5674 0.4091 0.6728; 0.6834 0.4127 0.9257; 0.6371 0.6458 0.1247; 0.6039 0.6348 0.3798; 0.6344 0.6405 0.6244; 0.6116 0.6535 0.8681; 0.5657 0.9095 0.1797; 0.6805 0.9091 0.4294; 0.5634 0.8933 0.6800; 0.6839 0.9148 0.9357; 0.8907 0.1014 0.1167; 0.8652 0.1055 0.3721; 0.8852 0.1052 0.6239; 0.8602 0.1117 0.8712; 0.8168 0.3392 0.1798; 0.9315 0.3396 0.4273; 0.8166 0.3413 0.6791; 0.9333 0.3448 0.9301; 0.8872 0.6081 0.1269; 0.8601 0.6080 0.3763; 0.8859 0.6072 0.6262; 0.8661 0.6145 0.8770; 0.8156 0.8393 0.1836; 0.9322 0.8410 0.4311; 0.8167 0.8399 0.6830; 0.9371 0.8572 0.9339"}}, "run_times": ["one phase's search with PET-MAD, and its r²SCAN+rVV10 relaxations in our DFT code, 15 runs (96 atoms): 178 to 535 s each on 4 vCPUs (AMD EPYC).", "one phase's search with PET-MAD, and its r²SCAN+rVV10 relaxations in our DFT code, 5 runs (96 atoms): 140 to 430 s each on 8 vCPUs (AMD EPYC, Intel Xeon).", "tighter r²SCAN+rVV10 relaxations of the phases in our DFT code, 12 runs (96 atoms): 37 to 81 s each on 8 vCPUs (AMD EPYC, Intel Xeon).", "r²SCAN+rVV10 single points in our DFT code, with a search for lower electronic states and Bader charges (96 atoms): 1,026 s on 8 vCPUs (AMD EPYC).", "the phases, bands and saddle relaxed again in r²SCAN, in our DFT code, with steps from PET-MAD (96 atoms): 1,248 s on 8 vCPUs (AMD EPYC).", "tighter r²SCAN relaxations of the phases in our DFT code (96 atoms): 156 s on 8 vCPUs (AMD EPYC).", "r²SCAN single points in our DFT code, with a search for lower electronic states (96 atoms): 202 s on 16 vCPUs (AMD EPYC).", "the phases, bands and saddle relaxed again in PBEsol, in our DFT code, with steps from PET-MAD (96 atoms): 1,665 s on 4 vCPUs (AMD EPYC).", "tighter PBEsol relaxations of the phases in our DFT code (96 atoms): 157 s on 8 vCPUs (AMD EPYC).", "PBEsol single points in our DFT code, with a search for lower electronic states (96 atoms): 76 s on 16 vCPUs (AMD EPYC).", "the phases, bands and saddle relaxed again in LDA, in our DFT code, with steps from PET-MAD (96 atoms): 1,156 s on 8 vCPUs (AMD EPYC).", "tighter LDA relaxations of the phases in our DFT code (96 atoms): 108 s on 8 vCPUs (AMD EPYC).", "LDA single points in our DFT code, with a search for lower electronic states (96 atoms): 47 s on 16 vCPUs (AMD EPYC).", "HSE06 single points in our DFT code, with a search for lower electronic states (96 atoms): 58 s on one H200.", "r²SCAN+rVV10 single points in our DFT code, with a search for lower electronic states, 2 runs (96 atoms): 130 to 193 s each on 8 vCPUs (AMD EPYC).", "r²SCAN+rVV10 single points in our DFT code, with a search for lower electronic states (96 atoms): 181 s on 16 vCPUs (Intel Xeon).", "HSE06 single points in our DFT code, with a search for lower electronic states (96 atoms): 83 s on one H100."]}